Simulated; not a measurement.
{"formula": "K2MnRh2S6", "space_group": "C2/m", "property": "Bader charges", "method": {"name": "r²SCAN, with Bader's analysis of the density", "program": "our DFT code", "known_error": "In our tests on over 100 crystals, our DFT code's and VASP's mean charges of an element differed by 0.01 e in the median, and by about 0.3 e at most, in perchlorates, where our DFT code's match a calculation with all the electrons."}, "notes": ["A Bader charge is not an oxidation state: in a salt it's usually smaller, and in an alloy it also counts how the atoms share the space.", "Our own script averages the atoms' charges, and gives any maximum of the density on a bond between two like atoms of a non-metal or metalloid to those atoms.", "The remaining notes are on the crystal's structure and ground state.", "r²SCAN can choose the wrong magnetic order, or give one to a crystal that really has none."], "caution": "The crystal's structure or ground state is in some doubt; see the notes after the results.", "structure": {"cell": {"a": 6.143, "b": 10.659, "c": 7.497, "beta": 106.16}, "sites": [["K", "4g", 0, 0.1679, 0], ["Mn", "2c", 0, 0, 0.5], ["Rh", "4h", 0, 0.3326, 0.5], ["S", "4i", 0.2748, 0, 0.33], ["S", "8j", 0.2237, 0.1647, 0.6695]], "relaxed_in": "r²SCAN", "starting_structure": "a calculated one from the Alexandria database"}, "values": {"mean_charges_e": {"K": 0.82, "Mn": 1.36, "Rh": 0.63, "S": -0.71}, "mean_basin_volumes_Å3": {"K": 21.2, "Mn": 9.4, "Rh": 14.2, "S": 25.1}}, "ground_state": {"method": "r²SCAN", "program": "our DFT code", "energy_above_hull_meV_per_atom": 0, "magnetic_order": "antiferromagnetic"}, "notes_on_the_results": {"notes": ["The remaining notes are on the crystal's structure and ground state.", "Without a U, the gap in r²SCAN of a compound with moments on an open d shell can be several times too narrow."]}, "run_times": {"this_property": ["Our DFT code, r²SCAN single point with Bader charges (22 atoms, 90 k-points, spin-polarised): 42 s on 16 vCPUs (AMD EPYC)."]}}